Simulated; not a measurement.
{"formula": "C6H15Cl3N3Sc", "space_group": "P2_1/m", "property": "effective masses", "method": {"name": "r²SCAN+rVV10 without spin–orbit coupling or phonons, as the bare bands' conductivity masses, averaged over each edge's carriers at 300 K", "program": "The DFT code and BoltzTraP2 26.3.1"}, "notes": ["A carrier's mass is the harmonic mean over directions.", "The distance to the next band is the least at one k-point, among the states within 0.1 eV of the edge.", "Coordinates of k are in the reciprocal axes of the conventional cell.", "The remaining notes are on the crystal's structure and ground state.", "In a crystal of molecules, the gap in r²SCAN+rVV10 was typically 35 to 45% narrower than by G₀W₀ in our tests."], "values": {"electron_mass_mₑ": 19, "electron_masses_by_direction_mₑ": {"at 20° from a": 13, "at 20° from the normal to the ab plane": 16, "along b": 50}, "electron_density_of_states_mass_mₑ": 20, "effective_density_of_conduction_states_at_300_K_per_cm3": 2.2e+21, "conduction_bottom_at": "zone-boundary point k = (0, 0.5, 0.5)", "distance_to_the_next_conduction_band_eV": 0.0, "hole_mass_mₑ": 5.2, "hole_masses_by_direction_mₑ": {"at 11° from a": 3.1, "along b": 7.9, "at 11° from the normal to the ab plane": 7.9}, "hole_density_of_states_mass_mₑ": 7.3, "effective_density_of_valence_states_at_300_K_per_cm3": 4.9e+20, "valence_top_at": "near k = (0.39, 0, −0.65)", "distance_to_the_next_valence_band_eV": 0.0}, "structure": {"cell": {"a": 7.365, "b": 11.963, "c": 7.981, "beta": 119.34}, "sites": [["N", "2e", 0.2187, 0.25, 0.4902], ["N", "4f", 0.4811, 0.1533, 0.7442], ["H", "2e", 0.0876, 0.25, 0.1873], ["H", "2e", 0.7143, 0.25, 0.723], ["H", "2e", 0.7231, 0.25, 0.9518], ["H", "4f", 0.0545, 0.6758, 0.7193], ["H", "4f", 0.2494, 0.076, 0.4956], ["H", "4f", 0.3309, 0.5545, 0.0165], ["H", "4f", 0.3011, 0.5264, 0.2198], ["H", "4f", 0.4414, 0.1493, 0.4597], ["H", "4f", 0.4703, 0.5183, 0.7849], ["Sc", "2e", 0.2346, 0.25, 0.7909], ["C", "2e", 0.0388, 0.25, 0.2969], ["C", "2e", 0.6213, 0.25, 0.7968], ["C", "4f", 0.3491, 0.1496, 0.5347], ["C", "4f", 0.4135, 0.5477, 0.1727], ["Cl", "2e", 0.4572, 0.25, 0.1314], ["Cl", "4f", 0.0149, 0.0904, 0.7132]], "relaxed_in": "r²SCAN+rVV10", "starting_structure": "a measured one from the Crystallography Open Database"}, "ground_state": {"method": "r²SCAN+rVV10", "program": "dft", "energy_above_hull_meV_per_atom": 160, "magnetic_order": "none"}, "notes_on_the_results": {"notes": ["Two bands meet at the conduction bottom, to within 5 meV."], "on_the_method": {"known_error": "We have no test on crystals of molecules or on bands as narrow as its electrons' and holes', whose masses depend strongly on the functional, and whose real carriers often hop as small polarons."}}, "run_times": {"this_property": ["r²SCAN+rVV10 single point with band energies, 6 runs (56 atoms, 18 k-points): from 10 s (bands at 2 k-points) to 38 s (bands at 320 k-points) on 16 vCPUs (AMD EPYC), summing to 2.4 min.", "BoltzTraP2, band interpolation and Boltzmann transport (56 atoms, 12 bands, 329 irreducible k-points): 4 s on 4 vCPUs (AMD EPYC).", "Together these used 39 vCPU-minutes."]}}